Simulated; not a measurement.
{"formula": "SrBi2B4O10", "space_group": "P-1", "property": "band gap", "method": {"name": "HSE06, without phonons or spin–orbit coupling, but for the values that name the coupling", "program": "dft", "known_error": "In our tests on 56 compounds of Tl, Pb or Bi, HSE06 without spin–orbit coupling missed the measured gap by 0.5 eV on average, and was usually too wide."}, "notes": ["HSE06's band edges were sought on its k-mesh, at points where the ground state's bands lie at or near their edges, and where its own levels pointed to a narrower gap. So a place that symmetry doesn't fix is usually taken from those bands, and is only rough.", "The change that spin–orbit coupling makes to the gap is from HSE06 made self-consistent with it.", "In our tests on 16 gaps under 4 eV, HSE06 with the coupling was 0.2 eV narrower than measured on average, and it can be 1 eV narrower in an ionic crystal.", "Coordinates of k are in the reciprocal axes of the conventional cell."], "values": {"band_gap_eV": 4.98, "gap_type": "direct", "valence_top_at": "near k = (0.31, 0.32, −0.09)", "conduction_bottom_at": "near k = (0.31, 0.32, −0.09)", "least_direct_gap_eV": 4.98, "band_gap_with_spin_orbit_eV": 4.35, "gap_type_with_spin_orbit": "indirect, but nearly direct", "least_direct_gap_with_spin_orbit_eV": 4.37}, "structure": {"cell": {"a": 6.814, "b": 6.896, "c": 9.823, "alpha": 96.16, "beta": 109.12, "gamma": 101.61}, "sites": [["Sr", "2i", 0.0344, 0.3488, 0.166], ["Bi", "2i", 0.2653, 0.8613, 0.3361], ["Bi", "2i", 0.3017, 0.4775, 0.5978], ["B", "2i", 0.1542, 0.8921, 0.6326], ["B", "2i", 0.2005, 0.1998, 0.8248], ["B", "2i", 0.3975, 0.7042, 0.073], ["B", "2i", 0.4136, 0.2498, 0.0956], ["O", "2i", 0.0595, 0.317, 0.7493], ["O", "2i", 0.0824, 0.6842, 0.6056], ["O", "2i", 0.1149, 0.985, 0.7516], ["O", "2i", 0.211, 0.6681, 0.0947], ["O", "2i", 0.2202, 0.2085, 0.982], ["O", "2i", 0.2513, 0.9941, 0.5517], ["O", "2i", 0.3553, 0.6073, 0.4142], ["O", "2i", 0.3964, 0.7269, 0.933], ["O", "2i", 0.4125, 0.2799, 0.8176], ["O", "2i", 0.4226, 0.2774, 0.2363]], "relaxed_in": "r²SCAN", "starting_structure": "a calculated one from the Materials Project"}, "ground_state": {"method": "r²SCAN", "program": "dft", "energy_above_hull_meV_per_atom": 0, "band_gap_eV": 4.19, "band_gap_with_spin_orbit_eV": 3.59, "magnetic_order": "none"}, "run_times": {"this_property": ["HSE06 single point with band energies, 2 runs (34 atoms): 29 s (12 k-points, bands at 4 k-points) and 46 s (18 k-points, bands at 5 k-points) on 16 vCPUs (AMD EPYC).", "HSE06+SOC single point with band energies (34 atoms, 12 k-points, bands at 4 k-points): 2.5 min on 32 vCPUs (AMD EPYC).", "Together these used 98 vCPU-minutes."]}}